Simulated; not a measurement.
{"formula": "NaCu4Sb2", "space_group": "R-3m", "property": "optical response and colour of a metal", "method": {"name": "r²SCAN", "program": "dft", "known_error": "In our tests on 21 metals, its reflectance near 633 nm missed the measured one by 4 percentage points in the median, but by 19 to 28 in copper, TiN and AuAl₂, and in an earlier test by 38 in VN."}, "notes": ["The spectrum is that of independent particles, without local fields or spin–orbit coupling. The free electrons' damping isn't calculated, but taken as 0.1 eV. The transitions between bands are smeared by 0.1 eV, and their lifetimes, which would smooth peaks and dips, are left out.", "A reflectance is a flat surface's at normal incidence, and the colour is that of its mirror reflection in daylight. They and ε are means over polarisations. The film is free-standing and has that mean ε, and the sunlight is AM1.5G. The sphere is far smaller than the wavelength, and a value for a range is a mean over photon energy. The dip is the lowest clear local minimum from 390 to 750 nm, and its place is only rough.", "r²SCAN puts the filled d bands of Cu too high, so any transitions from them begin too low, in a true metal by some tenths of an eV.", "The lowest plasmon is taken as the first energy at which ε₁ rises through zero with an ε₂ under 2, or under 5 if that zero is sharp. The strongest peak of energy loss can lie far higher. Over 8 eV ε₁ often grazes zero, so the plasmon can be many eV wide, and another zero could have counted. Its energy hasn't been tested against measurement."], "structure": {"cell": {"a": 4.239, "c": 25.432}, "sites": [["Na", "3a", 0, 0, 0], ["Cu", "6c", 0, 0, 0.1431], ["Cu", "6c", 0, 0, 0.4505], ["Sb", "6c", 0, 0, 0.2481]], "relaxed_in": "r²SCAN", "starting_structure": "a calculated one from the Materials Project"}, "values": {"unscreened_plasma_energy_of_free_electrons_eV": 4.42, "least_unscreened_plasma_energy_over_polarisations_eV": 0.58, "polarisation_of_plasmon_and_onset": "across c", "lowest_plasmon_eV": 14.03, "interband_onset_eV": null, "reflectance_percent": {"450 nm": 45, "550 nm": 45, "633 nm": 40, "650 nm": 39}, "permittivity_at_633_nm": {"ε1": 10, "ε2": 11}, "dip_in_reflectance": {"wavelength_nm": 660, "reflectance_percent": 39}, "interband_ε2": {"0.5 eV": 8.4, "0.75 eV": 7.9, "1 eV": 6.8, "1.25 eV": 4.4, "1.5 eV": 7.9, "2 eV": 12, "3 eV": 12, "5 eV": 7.3}, "colour_CIELAB": {"L*": 72, "a*": -1, "b*": 0, "C*": 1}, "sunlight_absorbed_by_an_opaque_piece_percent": 51, "daylight_through_a_10_nm_film_percent": 31, "width_of_hyperbolic_range_eV": 0.96, "absorption_of_a_small_sphere_in_water_um2_per_um3": {"400 to 700 nm": 15, "700 to 1350 nm": 8.3}, "mean_interband_ε2_from_800_to_2500_nm": 6.7}, "ground_state": {"method": "r²SCAN", "program": "dft", "energy_above_hull_meV_per_atom": 10, "magnetic_order": "none"}, "notes_on_the_results": {"notes": ["The free electrons' plasma energy is 4.42 eV (5.4 across c and 0.6 along c). The plasmon is given for light polarised across c, where the crystal conducts best. That polarisation's ε₁ first rises through zero at 1.38 eV, but with an ε₂ of 5.7 that is too damped to count as a plasmon. The lowest zero that is sharp, or has little loss, is the plasmon at 14.03 eV.", "Up to 8 eV, the mean ε₂ of the transitions between bands has a local peak of 15 at 2.2 eV. For light polarised across c, the ε₂ of the transitions between bands is already over 1 at 0.3 eV, the lowest energy that is looked at, so no onset is given. A clear window, in which it stays under 1 just above the plasmon, is looked for only where the plasmon lies under 5 eV.", "At 633 nm, depending on the polarisation, it reflects 37% across c and 45% along c, a contrast of 7 points by the unrounded values.", "Between 0.5 and 5 eV, a small sphere of it in water absorbs with its most prominent peak at 1.32 eV, where its cross-section for each volume is 18 μm² per μm³ and ε is −3.4 + 5.5i for the polarisation that absorbs most. By 5 eV that cross-section has risen further, to 66. The sphere's plasmon needs ε₁ near −3.5 and a small ε₂.", "From 0.3 eV, the lowest energy that is looked at, to 1.26 eV the crystal is hyperbolic: ε₁ is negative for one polarisation and positive for another, and in both larger in size than ε₂. The loss matters least at 0.49 eV, where ε is −108 + 35i across c and 17 + 2.9i along c. Its upper end is set by the negative ε₁, and just beyond it ε is −5.8 + 5.8i across c."]}, "run_times": {"this_property": ["r²SCAN single point with independent-particle optics (7 atoms, 500 k-points, 39 empty bands): 17 min on 4 vCPUs (AMD EPYC)."]}}